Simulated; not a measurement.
{"formula": "HoRh3C", "space_group": "Pm-3m", "property": "Seebeck coefficient against doping and temperature", "of": {"carriers": "electrons"}, "method": {"name": "Boltzmann equation at a constant relaxation time, on r²SCAN's bands with spin–orbit coupling", "program": "VASP 6.6.1 and BoltzTraP2 26.3.1", "known_error": "In our tests on six undoped semimetals at 300 K, it had the wrong sign in four, and missed the measured coefficients by 9 to 177 μV/K. In later tests with our DFT code on ScAs and WSi₂, whose bands overlap by over 1 eV, it had the right signs, and missed their small coefficients by up to 7 μV/K. Our only test on a doped crystal whose bands overlap by over 0.1 eV in r²SCAN was Cu₃SbSe₄, which is really a semiconductor, and there it missed measured coefficients by up to 340 μV/K."}, "notes": ["The bands are VASP's, with its own PAW files, since our DFT code can't give spin–orbit coupling with the PAW files that we made to hold 4f in the core. So their gap without the coupling can differ from the ground state's.", "Each mass is that of one parabolic band with as many electrons and the same conductivity or Seebeck coefficient. Those are of the electrons alone, and count the undoped crystal's own among them.", "While one sign of carrier conducts, the coefficient depends on how the relaxation time changes with energy, and not on its length. The second set of values has scattering in proportion to the density of states, which in doped crystals missed measurements by more, nearly always falling short, and sometimes had the wrong sign. Among undoped semimetals it had the measured sign in CoSi, NbP, NbAs, TaAs and ScAs, but on r²SCAN's bands not in Fe₂VAl.", "Doping only moves the Fermi level in the static crystal's bands, which is crude at 10²¹ per cm³. Phonon drag and polarons are left out, and whether the crystal can be so doped or so heated isn't calculated.", "The remaining notes are on the crystal's structure and ground state.", "Ho is calculated as trivalent, with its 4f electrons held in the core, so their moment and levels are left out. Its PAW file is pslibrary's, regenerated with an added f projector that was set by agreement with VASP."], "caution": "Some of these results are doubtful; see the notes after them.", "structure": {"cell": {"a": 4.136}, "sites": [["Ho", "1a", 0, 0, 0], ["Rh", "3c", 0, 0.5, 0.5], ["C", "1b", 0.5, 0.5, 0.5]], "relaxed_in": "r²SCAN", "starting_structure": "a calculated one from the Materials Project"}, "values": {"net_doping_per_cm3": [1e+18, 1e+19, 1e+20, 1e+21], "seebeck_coefficient_microvolt_per_K": {"300 K": [-10, -10, -11, -12], "600 K": [-12, -12, -14, -23], "900 K": [-5, -5, -8, -28]}, "seebeck_coefficient_with_scattering_by_density_of_states_microvolt_per_K": {"300 K": [12, 11, 9, 5], "600 K": [31, 31, 29, 16], "900 K": [25, 25, 26, 28]}, "conductivity_over_relaxation_time_1e18_per_ohm_m_s": {"300 K": [76, 76, 78, 93], "600 K": [78, 78, 80, 93], "900 K": [85, 85, 85, 95]}, "undoped_seebeck_coefficient_microvolt_per_K": {"300 K": -10, "600 K": -12, "900 K": -5}, "undoped_seebeck_coefficient_with_scattering_by_density_of_states_microvolt_per_K": {"300 K": 12, "600 K": 31, "900 K": 25}, "undoped_conductivity_over_relaxation_time_1e18_per_ohm_m_s": {"300 K": 76, "600 K": 78, "900 K": 85}, "undoped_carriers_of_each_sign_per_cm3": {"300 K": 6.1e+20, "600 K": 6.5e+20, "900 K": 8e+20}, "fermi_level_above_the_conduction_band_bottom_eV": {"300 K": [0.13, 0.13, 0.14, 0.26], "600 K": [0.12, 0.13, 0.14, 0.25], "900 K": [0.13, 0.13, 0.14, 0.24]}, "conductivity_mass_in_electron_masses": {"300 K": [0.88, 0.88, 0.87, 0.88], "600 K": [0.89, 0.89, 0.89, 0.91], "900 K": [0.92, 0.92, 0.92, 0.96]}, "seebeck_mass_in_electron_masses": {"300 K": [1.7, 1.7, 1.7, 1.5], "600 K": [1.7, 1.7, 1.6, 1.6], "900 K": [1.7, 1.7, 1.7, 1.7]}, "highest_power_factor_over_relaxation_time_1e10_W_per_m_K2_s": {"300 K": 1.3, "600 K": 4.8, "900 K": 7.7}, "doping_at_that_power_factor_per_cm3": {"300 K": 1e+21, "600 K": 1e+21, "900 K": 1e+21}, "seebeck_coefficient_at_that_power_factor_microvolt_per_K": {"300 K": -12, "600 K": -23, "900 K": -28}, "overlap_of_these_bands_eV": 1.05}, "ground_state": {"method": "r²SCAN", "program": "our DFT code", "energy_above_hull_meV_per_atom": 20, "magnetic_order_without_4f_moments": "none"}, "notes_on_the_results": {"notes": ["The undoped crystal's own electrons and holes change the coefficient by 10 μV/K or more up to 10²¹ per cm³ at 300 K, up to 10²¹ at 600 K and up to 10²¹ at 900 K, and the second set's often at heavier doping and lower temperature too. Those values hang on the overlap, and on giving electrons and holes the same relaxation time. r²SCAN can close a real gap. In our DFT code and without spin–orbit coupling, HSE06 gives these bands no gap.", "The bands have an overlap of 1.05 eV, against an overlap of 1.30 eV without spin–orbit coupling. A narrow gap or an overlap can change much with the method, and these results with it. The 4f electrons of Ho are held in the core. That leaves out their moments, which would scatter the carriers, and their levels, which may lie in the gap and trap them.", "Within 0.3 eV of their bottom, the conduction bands have minima at Γ (one valley, shared by 2 bands).", "BoltzTraP2 interpolated the bands from 633 k-points that symmetry leaves distinct, and misses further points in and around the overlap by about 1 meV.", "If the real crystal has a gap, even HSE06 may leave it too narrow or closed, since the structure was relaxed without one, which can move the bonds that set it.", "The undoped values hang on the overlap, and the coefficient above all on the assumption that electrons and holes have the same relaxation time. At 300, 600 and 900 K the two sets disagree even in its sign, so the bands alone don't settle it.", "The highest power factor is sought among the dopings of 10¹⁷ to 10²¹ per cm³ that give the coefficient the carriers' own sign, and leave the Fermi level within 0.5 eV of the overlap. At 300, 600 and 900 K it is still rising at one of those limits. At 300, 600 and 900 K its coefficient is under 100 μV/K in size, so the carriers' own conduction of heat would leave a poor thermoelectric."]}, "run_times": {"this_property": ["VASP, r²SCAN single point, 2 runs (5 atoms): 16 s (5×5×5 k-mesh, light settings) and 40 s (686 k-points) on 4 vCPUs (Intel Xeon).", "VASP, r²SCAN single point with band energies (5 atoms, 686 k-points, bands at 78 k-points): 88 s on 4 vCPUs (Intel Xeon).", "VASP, r²SCAN+SOC single point with band energies, 4 runs (5 atoms, 686 k-points): from 4.3 min (bands at 35 k-points) to 14 min (bands at 250 k-points) on 16 vCPUs, summing to 40 min.", "BoltzTraP2, band interpolation and Boltzmann transport (5 atoms, 18 bands, 633 irreducible k-points): 55 s on 4 vCPUs (AMD EPYC).", "BoltzTraP2, band interpolation and search for valleys (5 atoms, 18 bands, 633 irreducible k-points): 43 s on 4 vCPUs (AMD EPYC).", "Together these used 11 vCPU-hours."]}}